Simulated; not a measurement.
{"material": "amorphous Si₆₇Ge₂₆Al₇ oxide", "family": "silicate glasses and oxynitrides", "design": {"base": "Si", "second": "Al", "second_percent": 7, "third": "Ge", "third_percent": 26, "fourth": null, "fourth_percent": 0, "nitrogen": 0}, "nominal_atomic_percent": {"Al": 2.36, "Ge": 8.77, "O": 66.27, "Si": 22.6}, "method": "One cell of this glass, which learned potentials quenched from the melt and DFT then relaxed. One cell's values scatter about the glass's. Springs kept the hot anions from pairing. So fast a quench leaves more disorder than a real glass has, and the composition may really crystallise or unmix. VASP then calculated the cells in r²SCAN+rVV10 at one k-point, without spin. A cell counts as relaxed if no force is over 0.15 eV/Å. A learned potential proposes how the ions follow a strain or a field, and directions in which it slides are pinned. That can leave one cell's modulus a fifth too high. The moduli are Voigt's averages, an upper bound. Neighbours are counted within 1.32 times the cation's usual distance to its three nearest anions, and their means are over the cations. The mean bond length averages each kind of bond's median. The formation energy is from the elements' crystals and molecules, whose runs had their own cutoff and k-meshes, with no correction. The electrons' responses are plain r²SCAN's. The spectrum is of independent electrons on a finer mesh, with the empty bands raised by HSE06's shift. Tauc's line is fitted where α is 30,000 to 100,000 per cm, and no gap is given where it ends well below the cells' lowest transitions. The index is at 633 nm, from ε∞ in a finite field, with that spectrum's dispersion.", "check_against_measurements": {"summary": "Against measurements on dense films and bulk glasses of oxides and oxynitrides, this method's mean error, and its root-mean-square error in a change, were: density 1% low and 5% (45 cases); Young's modulus 18% low and 21% (29 cases); index 1% high and 3% (34 cases); dielectric constant κ 3% low and 37% (76 cases); Tauc gap 13% low and 23% (31 cases, and 1 with no value). Over amorphous materials of all sorts, they were 1% high and 2% for 50 bond lengths, and 1% high and 13% for 53 coordination numbers. No formation energy or thermal conductivity was compared.", "properties": {"density": {"bar": "met", "least_change_taken_as_resolved": "12%"}, "Young's modulus": {"bar": "missed, with an error in a change of 21% (23% among films), against a bar of 11% and 64% for predicting no change", "least_change_taken_as_resolved": "26%"}, "refractive index": {"bar": "missed, with an error in a change of 4.1% among films, against a bar of 3.5% and 19% for predicting no change", "least_change_taken_as_resolved": "7%"}, "dielectric constant κ": {"bar": "missed, with an error in a change of 37% (45% among films), against a bar of 15% and 90% for predicting no change", "least_change_taken_as_resolved": "45%"}, "Tauc gap": {"bar": "missed, with an error in a change of 23%, against a bar of 9% and 39% for predicting no change", "least_change_taken_as_resolved": "26%"}, "mean bond length": {"bar": "missed, with an error in a change of 2.7% among films, against a bar of 2% and 22% for predicting no change", "least_change_taken_as_resolved": "4%"}, "mean coordination number": {"bar": "missed, with an error in a change of 13% (15% among films), against a bar of 10% and 69% for predicting no change", "least_change_taken_as_resolved": "17%"}}}, "atoms_in_the_cell": {"Al": 4, "Ge": 8, "O": 66, "Si": 22}, "density_g_per_cm3": 2.754, "youngs_modulus_gpa": 70.99, "mean_coordination": 4.0, "mean_bond_length_angstrom": 1.662, "formation_energy_ev_per_atom": -2.697, "static_dielectric_constant": 4.59, "refractive_index": 1.536, "tauc_gap_ev": 5.68, "bulk_modulus_gpa": 38.496, "shear_modulus_gpa": 29.761, "electronic_dielectric_constant": 2.329, "hse06_gap_between_levels_at_gamma_ev": 5.343, "failures": [], "structure_from_the_learned_potential": {"cubic_cell_side_angstrom": 11.273, "positions_angstrom": {"Al": [[7.556, 8.742, 6.721], [3.729, 2.3, 10.448], [3.512, 5.333, 1.018], [4.185, 1.575, 7.858]], "Ge": [[5.071, 8.191, 5.015], [5.738, 3.598, 3.189], [8.347, 3.293, 4.996], [7.825, 10.855, 10.739], [1.038, 9.891, 9.166], [0.95, 9.534, 0.985], [6.506, 6.533, 8.815], [5.654, 8.562, 11.016]], "O": [[5.751, 7.695, 1.261], [4.708, 0.873, 1.923], [2.326, 2.213, 0.124], [0.205, 5.548, 4.759], [8.628, 8.166, 2.717], [5.775, 4.942, 8.685], [5.308, 2.342, 11.127], [6.938, 8.308, 4.946], [10.304, 6.15, 2.524], [9.453, 4.055, 3.862], [8.613, 1.565, 4.916], [4.291, 2.791, 3.678], [5.395, 10.267, 8.632], [3.768, 0.776, 9.48], [2.024, 7.677, 3.821], [7.047, 0.448, 0.754], [0.194, 9.402, 7.757], [11.067, 1.015, 4.098], [0.451, 11.21, 0.929], [5.321, 7.3, 9.882], [3.816, 4.859, 10.609], [5.116, 5.04, 2.068], [4.381, 9.769, 10.944], [6.798, 6.387, 3.268], [2.319, 4.33, 1.672], [2.234, 9.93, 5.258], [3.204, 6.95, 1.509], [6.595, 7.509, 7.431], [10.576, 1.76, 6.658], [7.241, 9.208, 10.754], [2.442, 9.416, 1.877], [10.181, 1.894, 11.019], [9.208, 8.39, 6.851], [3.814, 3.137, 8.751], [6.681, 2.645, 2.095], [2.247, 7.529, 6.43], [3.302, 0.591, 6.752], [7.282, 10.419, 6.889], [2.603, 4.979, 5.709], [6.717, 3.862, 4.619], [9.516, 10.648, 11.006], [0.924, 8.895, 10.613], [0.386, 4.102, 6.866], [4.659, 9.526, 6.045], [0.04, 8.509, 5.319], [9.973, 10.666, 5.834], [0.427, 2.617, 2.039], [8.956, 6.503, 4.739], [4.454, 8.432, 3.408], [5.856, 1.371, 7.53], [4.292, 0.179, 4.381], [9.412, 7.08, 0.334], [11.046, 8.604, 1.852], [8.073, 6.308, 9.532], [7.265, 5.618, 0.721], [4.602, 6.649, 5.683], [1.243, 3.109, 4.546], [0.388, 0.197, 9.588], [7.586, 0.377, 9.223], [3.415, 5.765, 8.032], [10.239, 3.306, 8.841], [2.279, 1.177, 3.127], [0.478, 3.977, 11.018], [9.219, 4.405, 10.964], [8.944, 3.821, 6.573], [2.743, 9.774, 8.787]], "Si": [[0.909, 1.979, 3.441], [9.871, 7.537, 1.813], [4.04, 10.427, 9.481], [10.075, 5.548, 3.995], [3.592, 10.733, 5.651], [10.062, 0.915, 5.369], [7.887, 7.382, 3.922], [1.63, 8.417, 5.206], [1.119, 4.412, 5.457], [3.875, 1.245, 3.256], [8.536, 5.851, 11.005], [4.2, 4.757, 9.037], [6.248, 6.258, 1.762], [10.36, 3.403, 10.439], [10.471, 9.268, 6.486], [6.557, 0.005, 8.005], [3.226, 6.246, 6.492], [5.939, 1.566, 1.095], [1.401, 3.275, 0.904], [10.777, 0.403, 10.952], [3.038, 8.083, 2.616], [10.334, 3.248, 7.251]]}}, "structure_relaxed_by_dft": {"cubic_cell_side_angstrom": 11.252, "positions_angstrom": {"Al": [[7.54, 8.73, 6.706], [3.73, 2.296, 10.427], [3.495, 5.335, 1.016], [4.165, 1.584, 7.839]], "Ge": [[5.068, 8.175, 5.024], [5.713, 3.601, 3.183], [8.33, 3.282, 4.978], [7.825, 10.83, 10.714], [1.046, 9.867, 9.151], [0.965, 9.535, 1.001], [6.487, 6.526, 8.791], [5.637, 8.549, 11.002]], "O": [[5.734, 7.69, 1.271], [4.706, 0.874, 1.907], [2.335, 2.206, 0.134], [0.211, 5.526, 4.747], [8.607, 8.153, 2.712], [5.763, 4.93, 8.663], [5.312, 2.346, 11.097], [6.929, 8.296, 4.942], [10.294, 6.147, 2.514], [9.435, 4.039, 3.837], [8.581, 1.548, 4.903], [4.27, 2.778, 3.67], [5.403, 10.253, 8.627], [3.761, 0.778, 9.459], [2.022, 7.652, 3.812], [7.051, 0.451, 0.748], [0.196, 9.365, 7.751], [11.035, 0.995, 4.086], [0.461, 11.21, 0.937], [5.301, 7.286, 9.865], [3.806, 4.852, 10.597], [5.093, 5.032, 2.061], [4.363, 9.761, 10.932], [6.777, 6.372, 3.271], [2.31, 4.329, 1.68], [2.216, 9.91, 5.245], [3.195, 6.954, 1.497], [6.561, 7.508, 7.407], [10.543, 1.751, 6.644], [7.231, 9.185, 10.729], [2.453, 9.425, 1.901], [10.152, 1.891, 10.995], [9.184, 8.356, 6.86], [3.804, 3.135, 8.737], [6.674, 2.648, 2.098], [2.238, 7.511, 6.42], [3.282, 0.602, 6.731], [7.272, 10.408, 6.862], [2.609, 4.957, 5.694], [6.696, 3.859, 4.617], [9.518, 10.611, 10.981], [0.958, 8.882, 10.61], [0.397, 4.078, 6.855], [4.639, 9.506, 6.054], [0.027, 8.473, 5.308], [9.952, 10.63, 5.832], [0.416, 2.61, 2.03], [8.941, 6.481, 4.731], [4.455, 8.416, 3.415], [5.838, 1.376, 7.515], [4.287, 0.162, 4.364], [9.4, 7.089, 0.328], [11.03, 8.613, 1.863], [8.053, 6.309, 9.511], [7.251, 5.62, 0.723], [4.598, 6.623, 5.671], [1.239, 3.083, 4.535], [0.4, 0.201, 9.568], [7.595, 0.382, 9.197], [3.404, 5.76, 8.023], [10.208, 3.305, 8.825], [2.269, 1.156, 3.108], [0.488, 3.962, 10.985], [9.211, 4.414, 10.955], [8.929, 3.822, 6.552], [2.749, 9.756, 8.752]], "Si": [[0.898, 1.957, 3.426], [9.859, 7.539, 1.81], [4.039, 10.409, 9.462], [10.06, 5.533, 3.981], [3.577, 10.711, 5.64], [10.029, 0.897, 5.358], [7.872, 7.366, 3.92], [1.618, 8.394, 5.194], [1.126, 4.389, 5.443], [3.865, 1.229, 3.24], [8.522, 5.857, 10.984], [4.187, 4.75, 9.024], [6.229, 6.25, 1.763], [10.336, 3.402, 10.421], [10.446, 9.23, 6.483], [6.554, 0.017, 7.984], [3.221, 6.229, 6.48], [5.942, 1.569, 1.088], [1.401, 3.27, 0.904], [10.764, 0.407, 10.933], [3.042, 8.076, 2.619], [10.312, 3.241, 7.237]]}}, "run_times": ["melt and quench on the learned potential PET-MAD-S 1.6 (with VASP's single points, to correct its pressure), 6 runs (100 to 101 atoms): 7,883 to 13,337 s each on 4 vCPUs (AMD EPYC).", "r²SCAN+rVV10 relaxation in VASP, 6 runs (100 to 101 atoms): 279 to 1,707 s each on 16 vCPUs (AMD EPYC, Intel Xeon).", "r²SCAN response to a field in VASP, 4 runs (100 to 101 atoms): 883 to 4,598 s each on 16 vCPUs (AMD EPYC).", "r²SCAN response to a field in VASP (again, by damped steps, as the Born charges had missed their sum rule), 4 runs (100 to 101 atoms): 1,575 to 2,971 s each on 16 vCPUs (AMD EPYC).", "r²SCAN+rVV10 force constants in VASP, 4 runs (100 to 101 atoms): 1,166 to 1,774 s each on 16 vCPUs (AMD EPYC).", "r²SCAN+rVV10 elastic constants in VASP, 6 runs (100 to 101 atoms): 966 to 3,306 s each on 16 vCPUs (AMD EPYC, Intel Xeon).", "HSE06 levels in VASP, 4 runs (100 to 101 atoms): 202 to 251 s each on 16 vCPUs (AMD EPYC, Intel Xeon).", "r²SCAN optical spectrum in VASP, 4 runs (100 to 101 atoms): 331 to 865 s each on 16 vCPUs (AMD EPYC, Intel Xeon)."]}